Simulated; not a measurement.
{"formula": "Ca3Au2In4", "space_group": "C2/m", "property": "Mössbauer parameters", "of": {"nucleus": "197Au"}, "method": {"name": "r²SCAN", "program": "dft", "known_error": "Those of linear gold(I) were 11 to 38% too small, and those of square-planar gold(III) up to 1.9 mm/s off, most of all where the measured one is near zero."}, "notes": ["Spin–orbit coupling is left out, which can move the gradients at and beside Au and In. In our tests it moved some heavy elements' by next to nothing, and Bi's in Bi₂Se₃ by over half.", "The line was fitted to shifts from −1.47 to +2.45 mm/s, so one outside that range may be further off."], "structure": {"cell": {"a": 11.365, "b": 4.734, "c": 9.279, "beta": 114.33}, "sites": [["Ca", "2a", 0, 0, 0], ["Ca", "4i", 0.3157, 0, 0.3618], ["Au", "4i", 0.4009, 0, 0.7321], ["In", "4i", 0.0177, 0, 0.3548], ["In", "4i", 0.2587, 0, 0.9158]], "relaxed_in": "r²SCAN", "starting_structure": "a calculated one from the Alexandria database"}, "values": {"sites": {"Au": {"isomer_shift_mm_per_s": null, "quadrupole_splitting_mm_per_s": 3.98, "Vzz_1e21_V_per_m2": 37.6, "asymmetry": 0.03, "Vzz_axis": "at 87° to its shortest bond (to In)"}}}, "ground_state": {"method": "r²SCAN", "program": "dft", "energy_above_hull_meV_per_atom": 26, "magnetic_order": "none"}, "notes_on_the_results": {"notes": ["The parameters are for atoms at rest. Velocities are for the γ ray of 77.3 keV. The splitting has the sign of eQVzz, for the ground level's tabulated quadrupole moment Q of +547 mb (Stone, IAEA, INDC(NDS)-0833, 2021).", "At Au the isomer shift comes out as +4.34 mm/s.", "By Löwdin's projections in the DFT code, Au's d orbitals hold 9.67 electrons, and dxy + dx²−y² − (dxz + dyz)/2 − dz² is −0.06, with z along the axis of Vzz. These counts move charge from anions to cations, so they compare only between sites with like neighbours, and to about 0.03 electron. A positive imbalance makes Vzz more positive, but uneven p orbitals, which aren't counted, often outweigh it.", "The isomer shift is against a source in Pt, from the density at the nucleus by a straight line that is fitted to the measured shifts of 12 sites. It misses those by nearly a fifth of their range, so the shift isn't given as a value."]}, "run_times": {"this_property": ["r²SCAN single point with electric field gradients (9 atoms, 1,728 k-points): 48 s on 16 vCPUs (Intel Xeon).", "r²SCAN single point with electric field gradients on a coarser k-mesh as a check (9 atoms, 810 k-points): 1.9 min on 4 vCPUs (Intel Xeon).", "r²SCAN single point (9 atoms, 432 k-points): 16 s on 16 vCPUs (AMD EPYC).", "Together these used 25 vCPU-minutes."]}}